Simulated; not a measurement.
{"material": "Li2MgIn", "structure_type": "space group Fm-3m", "space_group": "Fm-3m (225)", "method": "Plane-wave PAW DFT, on a perfect, fully ordered crystal. r²SCAN, PBEsol and RPBE each relaxed it at 0 K within its space group, and searched its primitive cell for a lower electronic or magnetic state. Each keeps its own lattice. The main method is r²SCAN, whose lattice and moments any further method takes, with no such search. Spin–orbit coupling is left out unless it's named. Each film or square line is a flawless single crystal at 295 K, with the bulk's bands, and with walls that are assumed to scatter every electron diffusely. Grain boundaries, liners, surface states and confinement are left out, so the narrowest widths only show that model's limit. It's solved in the relaxation-time approximation, in which each state takes the transport time of the nearest patch of the Fermi surface in the bulk's full Boltzmann solution for scattering by phonons. A mean is over 192 evenly spread orientations, as for long grains in series.", "lab_check": "This model passed its lab check on elemental metals' films. With diffuse faces the main method differed from 16 measured rises in resistivity of thin single-crystal films, of 6 elemental metals and nearly all from one laboratory, by 39% on average (12 too low), where our limit for passing is 50%, and gave about half of the one magnet's. It differed from 12 less certain values by a factor of 1.5 on average. An earlier study of this model missed a stricter limit on more films. Lines are unchecked. No compound has a firm check.", "conventional_cell_by_method": {"r²SCAN": {"a_A": 6.6768}, "PBEsol": {"a_A": 6.6353}, "RPBE": {"a_A": 6.8187}}, "primitive_cell_in_r²SCAN": {"vectors_A": [[0.0, 3.3384, 3.3384], [3.3384, 0.0, 3.3384], [3.3384, 3.3384, 0.0]], "fractional_sites": [["Li", 0.25, 0.25, 0.25], ["Li", 0.75, 0.75, 0.75], ["Mg", 0.0, 0.0, 0.0], ["In", 0.5, 0.5, 0.5]]}, "largest_difference_from_a_fuller_solution_on_the_Cartesian_axes_at_5_to_20_nm_percent": {"r²SCAN": 1.0, "PBEsol": 0.8, "RPBE": 1.0, "r²SCAN with spin–orbit coupling": 1.0}, "widths_nm": [2, 3, 4, 5, 7, 10, 15, 20, 30, 50], "mean_resistivity_uohm_cm": {"r²SCAN": {"bulk": 8.77, "film": [33.5, 26.2, 22.2, 19.8, 16.8, 14.5, 12.5, 11.6, 10.6, 9.8], "line": [66.0, 47.2, 37.7, 31.9, 25.3, 20.2, 16.3, 14.3, 12.3, 10.8]}, "PBEsol": {"bulk": 8.97, "film": [33.2, 26.0, 22.1, 19.7, 16.8, 14.5, 12.6, 11.7, 10.7, 9.97], "line": [64.6, 46.3, 37.0, 31.4, 25.0, 20.1, 16.2, 14.3, 12.4, 11.0]}, "RPBE": {"bulk": 10.1, "film": [35.2, 27.7, 23.7, 21.2, 18.2, 15.8, 13.9, 12.9, 11.9, 11.1], "line": [67.2, 48.4, 38.9, 33.2, 26.5, 21.5, 17.5, 15.6, 13.6, 12.2]}, "r²SCAN with spin–orbit coupling": {"bulk": 9.03, "film": [34.0, 26.6, 22.7, 20.2, 17.2, 14.8, 12.8, 11.8, 10.8, 10.1], "line": [66.8, 47.8, 38.2, 32.4, 25.7, 20.6, 16.6, 14.6, 12.6, 11.1]}}, "least_and_most_of_the_orientations_tried_in_r²SCAN_uohm_cm": {"film": {"5 nm": [17.2, 21.8], "10 nm": [13.2, 15.4], "20 nm": [11.0, 11.9]}, "line": {"5 nm": [26.6, 33.6], "10 nm": [17.9, 21.0], "20 nm": [13.3, 14.7]}}, "by_top_face_in_r²SCAN_uohm_cm": {"(001), with the current along [110]": {"film": {"5 nm": 17.3, "10 nm": 13.4, "20 nm": 11.1}, "line": {"5 nm": 33.2, "10 nm": 20.8, "20 nm": 14.5}}, "(001), with the current at right angles to [110]": {"film": {"5 nm": 17.3, "10 nm": 13.4, "20 nm": 11.1}, "line": {"5 nm": 33.2, "10 nm": 20.8, "20 nm": 14.5}}, "(110), with the current along [1-10]": {"film": {"5 nm": 20.1, "10 nm": 14.8, "20 nm": 11.8}, "line": {"5 nm": 33.2, "10 nm": 20.8, "20 nm": 14.5}}, "(110), with the current at right angles to [1-10]": {"film": {"5 nm": 17.2, "10 nm": 13.2, "20 nm": 11.0}, "line": {"5 nm": 26.6, "10 nm": 17.9, "20 nm": 13.3}}, "(111), with the current along [10-1]": {"film": {"5 nm": 21.8, "10 nm": 15.4, "20 nm": 11.9}, "line": {"5 nm": 33.6, "10 nm": 21.0, "20 nm": 14.7}}, "(111), with the current at right angles to [10-1]": {"film": {"5 nm": 21.8, "10 nm": 15.4, "20 nm": 11.9}, "line": {"5 nm": 32.5, "10 nm": 20.5, "20 nm": 14.4}}}, "mean_resistivity_of_a_10_nm_line": {"range_across_methods_as_percent_of_their_mean": 6.8, "over_copper's_in_the_same_functional": {"r²SCAN": 2.49, "PBEsol": 2.5, "RPBE": 2.47, "r²SCAN with spin–orbit coupling": 2.54}}, "mean_resistivity_of_a_5_nm_line": {"range_across_methods_as_percent_of_their_mean": 5.3, "over_copper's_in_the_same_functional": {"r²SCAN": 2.2, "PBEsol": 2.19, "RPBE": 2.15, "r²SCAN with spin–orbit coupling": 2.23}}, "run_times": ["r²SCAN relaxation of the crystal, with a search for lower electronic states, in the DFT code (4 atoms): 18 s on 32 vCPUs (Intel Xeon).", "PBEsol relaxation of the crystal, with a search for lower electronic states, in the DFT code (4 atoms): 18 s on 32 vCPUs (Intel Xeon).", "RPBE relaxation of the crystal, with a search for lower electronic states, in the DFT code (4 atoms): 19 s on 32 vCPUs (Intel Xeon).", "r²SCAN phonons and phonon-limited resistivity, in the DFT code (4 atoms): 235 s on 32 vCPUs (Intel Xeon).", "PBEsol phonons and phonon-limited resistivity, in the DFT code (4 atoms): 34 s on one H100.", "RPBE phonons and phonon-limited resistivity, in the DFT code (4 atoms): 37 s on one H100.", "r²SCAN with spin–orbit coupling phonons and phonon-limited resistivity, in the DFT code (4 atoms): 61 s on one H100."]}